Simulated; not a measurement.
{"property": "hyperfine couplings of a paramagnetic defect, as ESR and ENDOR would see them", "host": "zircon, ZrSiO₄", "formula": "ZrSiO4", "defect": "Al on a site of Si next to F on a site of O", "symbol": "Al_Si–F_O", "charge": 1, "spin_S": "1/2", "method": "Every coupling is calculated by DFT, and not measured, in the plane-wave PAW program VASP 6.6.1 (a patched build), with the tensors as in Szász, Hornos, Marsman and Gali (Phys. Rev. B 88, 075202). Each is under its method's name: the screened hybrid HSE06; DD-PBE0, an unscreened hybrid with a share of 1/ε∞ = 0.257 of exact exchange (with ε∞ from r²SCAN in our DFT code); the meta-GGA r²SCAN; or the GGA PBEsol. With less exact exchange a trapped carrier tends to spread further. The cell has 180 sites, on r²SCAN's lattice from our DFT code, with the Γ point alone, a cutoff of 400 eV and the PAW files Al_GW, F, O, Si_GW and Zr_sv_GW. The starting structure and the spin came from an earlier search over sites, shapes and spins, in r²SCAN and HSE06 in our DFT code. HSE06 relaxed it at that spin, aiming at forces under 0.05 eV/Å. Each method was then made self-consistent at that one structure and spin, from HSE06's orbitals. The contact term includes VASP's perturbative term for the core's polarisation at F and O, which VASP finds with a GGA's potential in every method. It leaves out the frozen core's polarisation at Al, Si and Zr. The calculation is scalar-relativistic, with no spin–orbit coupling, and so has no g shift and no orbital term. It has no vibrations either. Nuclear spins, moments and abundances are from EasySpin's table, after Stone (IAEA INDC(NDS)-0658 and 0650).", "lab_check": "For nuclei other than transition-metal guests' own, the method passed its check against 73 measured couplings of 45 centres: HSE06's median error in a coupling's size was 7%, with 65 within 30%. DD-PBE0's was 7%, r²SCAN's 10% and PBEsol's 19%. HSE06's median error in 16 measured quadrupole couplings' sizes was 8%, and 58 of 71 centres had the point group of their source's model. Signs weren't checked, and many of the measured values were read from abstracts or from others' tables. Another 8 measured centres have no finished calculation.", "known_error": "In tests in HSE06 on a few centres, the largest coupling of the atom with the most spin changed by up to 7% in a cell twice as large (5 centres, in SiC, AlN, Si₃N₄ and HfO₂), by up to 3% with a higher cutoff and finer grids (9 centres), and by under 1% when relaxed further (10). In the first two of those tests, weaker couplings changed by up to 11% and 6%. All of those were at the Γ point. For five more centres in smaller cells of InGaZnO₄, In₂O₃ and ZnO, three of them at a mean-value point, the higher cutoff and finer grids changed none by over 4%. In narrower gaps the spin reaches further, and the errors are larger: for Se⁺ in Si, in PBEsol, 512 sites on a mesh changed the nearest Si's coupling by about 20%, and a weaker one by over a factor of two. Each PAW file was tested on a few small radicals or free ions, against all-electron X2C in PySCF in the same functional, with the coupling's operator by our own code. Each isotope below has VASP's error in a for the worst test with s-like spin, and for the worst with pure p or d spin, whose a comes from polarisation alone, where there was such a test. Those errors are percentages of the all-electron HSE06 value, and a positive one lies on the side away from zero. With p or d spin, much of r²SCAN's and PBEsol's difference from HSE06 in a is this error in the core's treatment, so b and the atoms' spins compare the functionals more fairly. The field gradients weren't tested in that way. Quadrupole couplings of B, Zn, Ga, Ge and In may be somewhat off. Searching 61 defects again, with three times the random moves, found a lower state at 7 of their 183 stable charges (4%).", "definitions": "Couplings are for H = S·A·I, with the state's whole spin S, and include the sign of the isotope's magnetic moment. The isotropic part a is the contact term. The axial part b is half of the dipolar principal value of largest size, so an axial tensor has a + 2b along its axis and a − b across it. At g = 2, 28.0 MHz splits a line by 1 mT. Vzz is the electric field gradient's principal value of largest size, and η is |Vxx − Vyy|/|Vzz|. In the methods other than HSE06, b and Vzz are from the principal values whose axes lie nearest to HSE06's. An atom's spin is the net spin, in electrons, of all the space that is nearer to it than to any other atom, so a vacancy's is shared among its neighbours. The parts by angular momentum are those within its PAW sphere, which misses much of a diffuse orbital and can take in some of a neighbour's. Places are in Å from the defect's middle. They and the axes are in the Cartesian frame of the primitive cell below. A small v is a vacancy.", "notes": ["The quadrupole coupling of Al may be somewhat too small, through its PAW file.", "A small a of Zr is rough, and wasn't used in finding the point group. The couplings were calculated with VASP's fine grid doubled. "], "structure_in_HSE06": {"in_words": "One Al lies on a 4-fold site of Si, with 3 O at 1.68 to 1.79 Å and 1 F at 1.73 Å. One F lies on a 3-fold site of O, with 1 Al at 1.73 Å, 2 Zr at 2.22 to 2.48 Å and 8 O at 2.48 to 2.88 Å. Those two atoms are 1.73 Å apart.", "atoms_as_element_x_y_z_spin": ["Al 0.07 0.70 0.51 0.00", "F -0.07 -0.70 -0.51 0.00", "O 1.20 0.57 1.74 0.02", "O -0.07 1.82 -0.74 0.01", "O -1.34 0.59 1.61 0.84", "Zr -0.09 -2.87 -1.00 0.00", "O -0.10 -1.51 -2.85 0.00", "Zr -0.09 0.66 -2.58 0.00", "O 1.12 -2.73 0.92 0.00", "O -1.30 -2.74 0.91 0.00", "O 1.98 0.54 -2.05 0.00", "O -2.15 0.54 -2.05 0.00"]}, "spin_on_all_atoms_by_element": {"HSE06": {"Al": 0.0, "F": 0.0, "O": 1.02, "Si": 0.0, "Zr": -0.02}, "DD-PBE0": {"Al": 0.0, "F": 0.0, "O": 1.02, "Si": 0.0, "Zr": -0.02}, "r²SCAN": {"Al": -0.01, "F": 0.0, "O": 1.04, "Si": -0.01, "Zr": -0.03}, "PBEsol": {"Al": 0.0, "F": 0.0, "O": 1.04, "Si": -0.01, "Zr": -0.03}}, "isotopes": {"²⁷Al": {"I": "5/2", "γ/2π_MHz/T": 11.103, "Q_barn": 0.1466, "natural_abundance_percent": 100.0, "tests_on_radicals": {"with s-like spin": {"all_electron_a_in_HSE06_MHz": 640, "VASP's_error_percent": {"HSE06": -1, "r²SCAN": -5, "PBEsol": 0}}, "with pure p spin": {"all_electron_a_in_HSE06_MHz": -118, "VASP's_error_percent": {"HSE06": 4, "r²SCAN": 11, "PBEsol": -4}}, "VASP's_error_in_b_in_HSE06_percent": 0}}, "¹⁹F": {"I": "1/2", "γ/2π_MHz/T": 40.078, "natural_abundance_percent": 100.0, "tests_on_radicals": {"with s-like spin": {"all_electron_a_in_HSE06_MHz": 999, "VASP's_error_percent": {"HSE06": -1, "r²SCAN": 7, "PBEsol": 0}}, "with pure p spin": {"all_electron_a_in_HSE06_MHz": 153, "VASP's_error_percent": {"HSE06": 32, "r²SCAN": 205, "PBEsol": 59}}, "VASP's_error_in_b_in_HSE06_percent": 1}}, "¹⁷O": {"I": "5/2", "γ/2π_MHz/T": -5.774, "Q_barn": -0.0256, "natural_abundance_percent": 0.038, "tests_on_radicals": {"with s-like spin": {"all_electron_a_in_HSE06_MHz": -275, "VASP's_error_percent": {"HSE06": 3, "r²SCAN": 15, "PBEsol": 6}}, "with pure p spin": {"all_electron_a_in_HSE06_MHz": -58.8, "VASP's_error_percent": {"HSE06": 5, "r²SCAN": 69, "PBEsol": 19}}, "VASP's_error_in_b_in_HSE06_percent": 2}}, "⁹¹Zr": {"I": "5/2", "γ/2π_MHz/T": -3.975, "Q_barn": -0.176, "natural_abundance_percent": 11.22, "tests_on_radicals": {"with pure d spin": {"all_electron_a_in_HSE06_MHz": 241, "VASP's_error_percent": {"HSE06": 16, "r²SCAN": 58}}, "with s-like spin": {"all_electron_a_in_HSE06_MHz": -255, "VASP's_error_percent": {"HSE06": -12, "r²SCAN": -9, "PBEsol": -10}}, "VASP's_error_in_b_in_HSE06_percent": 0}}, "²⁹Si": {"I": "1/2", "γ/2π_MHz/T": -8.465, "natural_abundance_percent": 4.6832, "tests_on_radicals": {"with s-like spin": {"all_electron_a_in_HSE06_MHz": -416, "VASP's_error_percent": {"HSE06": 1, "r²SCAN": -5, "PBEsol": 2}}, "with pure p spin": {"all_electron_a_in_HSE06_MHz": -145, "VASP's_error_percent": {"HSE06": 3, "r²SCAN": -15, "PBEsol": 8}}, "VASP's_error_in_b_in_HSE06_percent": -1}}}, "about_the_shells": "No symmetry was imposed on the runs. The approximate point group has those of the crystal's operations that keep the nearby atoms within 0.07 Å (0.2 Å in a flexible network, if its bonds match), and the main spins and their couplings within 15%, in HSE06 or on a mesh if one was run. Spins and tensors are averaged over it, since the supercell and its k-point often have less symmetry than the defect. Where they split like nuclei by more than that, the group found is too low. A shell is the nuclei of one element that lie about as far from the defect's middle and whose principal values match within about 5% of the largest, by symmetry or by chance. Its values are their mean, and its place, neighbours and axis are those of one of them. Only the defect's own atoms, those with the most spin and the most strongly coupled are given, and none that lies nearly as close to the defect's image in the next cell. The values are for one frozen structure, whose spin can be gathered on fewer atoms than ESR finds. A real centre that hops or tunnels between like distortions shows their average, and one on another of the host's sites may differ.", "approximate_point_group": "C1", "shells": [{"nucleus": "²⁷Al", "count": 1, "role": "the defect's own", "place_Å": "0.07 0.70 0.51", "from_the_nearest_atom_with_the_most_spin_Å": 1.79, "neighbours": "3 O at 1.68 to 1.79 Å and 1 F at 1.73 Å", "spin_on_each_atom": {"HSE06": -0.003, "DD-PBE0": -0.003, "r²SCAN": -0.005, "PBEsol": -0.002}, "spin_in_its_sphere_in_HSE06": {"s": -0.003, "p": -0.005, "d": 0.001}, "isotropic_a_MHz": {"HSE06": -23.4, "DD-PBE0": -23.4, "r²SCAN": -22.8, "PBEsol": -16.8}, "axial_b_MHz": {"HSE06": 1.39, "DD-PBE0": 1.4, "r²SCAN": 1.06, "PBEsol": 0.78}, "principal_values_in_HSE06_MHz": [-25.1, -24.5, -20.6], "axis_of_b_in_HSE06": "-0.68 -0.03 0.73", "quadrupole_coupling_eQVzz/h_MHz": {"HSE06": -20.6, "DD-PBE0": -20.7, "r²SCAN": -19.0, "PBEsol": -18.3}, "η_in_HSE06": 0.36}, {"nucleus": "¹⁹F", "count": 1, "role": "the defect's own", "place_Å": "-0.07 -0.70 -0.51", "from_the_nearest_atom_with_the_most_spin_Å": 2.78, "neighbours": "1 Al at 1.73 Å and 2 Zr at 2.22 to 2.48 Å", "spin_on_each_atom": {"HSE06": 0.003, "DD-PBE0": 0.003, "r²SCAN": 0.002, "PBEsol": 0.002}, "spin_in_its_sphere_in_HSE06": {"p": 0.003}, "isotropic_a_MHz": {"HSE06": -0.79, "DD-PBE0": -0.57, "r²SCAN": -2.75, "PBEsol": -3.79}, "core's_part_of_a_in_HSE06_MHz": -4.16, "axial_b_MHz": {"HSE06": 8.54, "DD-PBE0": 8.58, "r²SCAN": 7.31, "PBEsol": 5.89}, "principal_values_in_HSE06_MHz": [16.3, -9.63, -9.04], "axis_of_b_in_HSE06": "-0.60 0.24 0.76"}, {"nucleus": "¹⁷O", "count": 1, "role": "the one with the most spin in HSE06", "place_Å": "-1.34 0.59 1.61", "neighbours": "1 Al at 1.79 Å and 2 Zr at 2.23 to 2.37 Å", "spin_on_each_atom": {"HSE06": 0.841, "DD-PBE0": 0.851, "r²SCAN": 0.649, "PBEsol": 0.447}, "spin_in_its_sphere_in_HSE06": {"s": 0.012, "p": 0.668}, "isotropic_a_MHz": {"HSE06": -46.8, "DD-PBE0": -47.4, "r²SCAN": -75.8, "PBEsol": -16.0}, "core's_part_of_a_in_HSE06_MHz": 105, "axial_b_MHz": {"HSE06": -125, "DD-PBE0": -126, "r²SCAN": -97.3, "PBEsol": -64.5}, "principal_values_in_HSE06_MHz": [-296, 78.9, 76.9], "axis_of_b_in_HSE06": "-0.04 1.00 0.00", "quadrupole_coupling_eQVzz/h_MHz": {"HSE06": -14.4, "DD-PBE0": -14.7, "r²SCAN": -10.6, "PBEsol": -6.06}, "η_in_HSE06": 0.19}, {"nucleus": "¹⁷O", "count": 1, "place_Å": "-0.13 2.63 3.06", "from_the_nearest_atom_with_the_most_spin_Å": 2.78, "neighbours": "1 Si at 1.63 Å and 2 Zr at 2.13 to 2.32 Å", "spin_on_each_atom": {"HSE06": 0.035, "DD-PBE0": 0.034, "r²SCAN": 0.046, "PBEsol": 0.046}, "spin_in_its_sphere_in_HSE06": {"s": 0.001, "p": 0.032}, "isotropic_a_MHz": {"HSE06": -5.42, "DD-PBE0": -5.41, "r²SCAN": -6.56, "PBEsol": -2.75}, "core's_part_of_a_in_HSE06_MHz": 5.2, "axial_b_MHz": {"HSE06": -6.49, "DD-PBE0": -6.3, "r²SCAN": -8.0, "PBEsol": -7.5}, "principal_values_in_HSE06_MHz": [-18.4, 1.14, 1.0], "axis_of_b_in_HSE06": "0.62 0.59 0.51", "quadrupole_coupling_eQVzz/h_MHz": {"HSE06": 2.95, "DD-PBE0": 2.94, "r²SCAN": 2.53, "PBEsol": 2.23}, "η_in_HSE06": 0.81}, {"nucleus": "¹⁷O", "count": 1, "place_Å": "-0.14 -1.49 3.05", "from_the_nearest_atom_with_the_most_spin_Å": 2.8, "neighbours": "1 Si at 1.63 Å and 2 Zr at 2.13 to 2.33 Å", "spin_on_each_atom": {"HSE06": 0.033, "DD-PBE0": 0.032, "r²SCAN": 0.047, "PBEsol": 0.046}, "spin_in_its_sphere_in_HSE06": {"s": 0.001, "p": 0.031}, "isotropic_a_MHz": {"HSE06": -5.3, "DD-PBE0": -5.29, "r²SCAN": -6.89, "PBEsol": -2.71}, "core's_part_of_a_in_HSE06_MHz": 4.99, "axial_b_MHz": {"HSE06": -6.23, "DD-PBE0": -6.04, "r²SCAN": -8.11, "PBEsol": -7.4}, "principal_values_in_HSE06_MHz": [-17.8, 1.01, 0.85], "axis_of_b_in_HSE06": "0.63 -0.59 0.51", "quadrupole_coupling_eQVzz/h_MHz": {"HSE06": 2.88, "DD-PBE0": 2.87, "r²SCAN": 2.51, "PBEsol": 2.22}, "η_in_HSE06": 0.88}, {"nucleus": "¹⁷O", "count": 1, "place_Å": "-3.38 1.78 0.11", "from_the_nearest_atom_with_the_most_spin_Å": 2.79, "neighbours": "1 Si at 1.63 Å and 2 Zr at 2.15 to 2.28 Å", "spin_on_each_atom": {"HSE06": 0.022, "DD-PBE0": 0.021, "r²SCAN": 0.043, "PBEsol": 0.045}, "spin_in_its_sphere_in_HSE06": {"s": 0.001, "p": 0.021}, "isotropic_a_MHz": {"HSE06": -3.46, "DD-PBE0": -3.36, "r²SCAN": -6.17, "PBEsol": -2.63}, "core's_part_of_a_in_HSE06_MHz": 3.36, "axial_b_MHz": {"HSE06": -4.3, "DD-PBE0": -4.08, "r²SCAN": -7.39, "PBEsol": -7.37}, "principal_values_in_HSE06_MHz": [-12.1, 0.92, 0.77], "axis_of_b_in_HSE06": "0.85 -0.28 0.45", "quadrupole_coupling_eQVzz/h_MHz": {"HSE06": -2.59, "DD-PBE0": -2.6, "r²SCAN": -2.29, "PBEsol": -2.25}, "η_in_HSE06": 0.72}, {"nucleus": "⁹¹Zr", "count": 1, "place_Å": "-3.52 0.57 2.05", "from_the_nearest_atom_with_the_most_spin_Å": 2.23, "neighbours": "8 O at 2.06 to 2.30 Å", "spin_on_each_atom": {"HSE06": -0.011, "DD-PBE0": -0.01, "r²SCAN": -0.012, "PBEsol": -0.009}, "spin_in_its_sphere_in_HSE06": {"s": -0.002, "p": -0.001, "d": -0.008}, "isotropic_a_MHz": {"HSE06": 8.4, "DD-PBE0": 8.32, "r²SCAN": 6.51, "PBEsol": 4.91}, "axial_b_MHz": {"HSE06": 0.55, "DD-PBE0": 0.56, "r²SCAN": 0.45, "PBEsol": 0.27}, "principal_values_in_HSE06_MHz": [9.5, 8.01, 7.7], "axis_of_b_in_HSE06": "0.97 -0.06 -0.26", "quadrupole_coupling_eQVzz/h_MHz": {"HSE06": 16.3, "DD-PBE0": 16.5, "r²SCAN": 13.7, "PBEsol": 11.4}, "η_in_HSE06": 0.98}, {"nucleus": "²⁹Si", "count": 1, "place_Å": "-3.38 0.57 -0.98", "from_the_nearest_atom_with_the_most_spin_Å": 3.29, "neighbours": "4 O at 1.63 Å", "spin_on_each_atom": {"HSE06": -0.001, "DD-PBE0": -0.001, "r²SCAN": -0.002, "PBEsol": -0.002}, "spin_in_its_sphere_in_HSE06": {"p": -0.001}, "isotropic_a_MHz": {"HSE06": 2.06, "DD-PBE0": 1.94, "r²SCAN": 4.36, "PBEsol": 4.16}, "axial_b_MHz": {"HSE06": -0.33, "DD-PBE0": -0.33, "r²SCAN": -0.28, "PBEsol": -0.21}, "principal_values_in_HSE06_MHz": [2.5, 2.26, 1.4], "axis_of_b_in_HSE06": "0.52 0.02 0.85"}], "agreement_between_methods": {"about": "Each is against HSE06. The overlap is 1 − Σ|s − s′|/Σ(|s| + |s′|) over all atoms, and is 1 where their spins are the same. The counts and the mean are over the shells above that have a principal value of 5 MHz or more in HSE06, and the mean is of the changes' sizes, in the principal value whose axis lies nearest to that of HSE06's largest. DD-PBE0 has nearly HSE06's share of exact exchange in this host, so their agreement is little test.", "DD-PBE0": {"overlap_of_the_atoms'_spins": 0.99, "shells_with_the_same_sign_of_a": "7 of 7", "same_strongest_shell": true, "mean_change_in_the_largest_principal_value_percent": 2}, "r²SCAN": {"overlap_of_the_atoms'_spins": 0.8, "shells_with_the_same_sign_of_a": "7 of 7", "same_strongest_shell": true, "mean_change_in_the_largest_principal_value_percent": 27}, "PBEsol": {"overlap_of_the_atoms'_spins": 0.61, "shells_with_the_same_sign_of_a": "7 of 7", "same_strongest_shell": true, "mean_change_in_the_largest_principal_value_percent": 32}}, "host_crystal": {"space_group": "I4_1/amd", "primitive_cell_Å": ["3.3114 3.3114 2.9940", "-3.3114 -3.3114 2.9940", "3.3114 -3.3114 -2.9940"], "supercell_matrix": [[-3, -2, -2], [2, 0, -1], [0, -1, 2]], "nearest_image_Å": 13.8}, "run_times": ["a rough start in PBEsol or PBEsol+U, an HSE06 relaxation, and the couplings in HSE06 and then in the three other methods, in VASP (180 atoms): 13,269 s on 16 vCPUs (AMD EPYC)."]}